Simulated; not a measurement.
{"formula": "Ba2Pt3Zn6", "space_group": "P-62m", "property": "Bader charges", "method": {"name": "r²SCAN, with Bader's analysis of the density", "program": "our DFT code", "known_error": "In our tests on over 100 crystals, our DFT code's and VASP's mean charges of an element differed by 0.01 e in the median, and by about 0.3 e at most, in perchlorates, where our DFT code's match a calculation with all the electrons."}, "notes": ["Sites are numbered by element in the order of the structure's list, and are given only where an element's atoms differ by 0.05 e or more.", "A Bader charge is not an oxidation state: in a salt it's usually smaller, and in an alloy it also counts how the atoms share the space.", "Our own script averages the atoms' charges, and gives any maximum of the density on a bond between two like atoms of a non-metal or metalloid to those atoms.", "Electrons between the atoms, as in an electride, count as an atom's unless the density has a maximum there.", "The values leave out spin–orbit coupling."], "structure": {"cell": {"a": 7.89, "c": 4.278}, "sites": [["Ba", "2c", "1/3", "2/3", 0], ["Pt", "3g", 0.3661, 0, 0.5], ["Zn", "3f", 0.1854, 0, 0], ["Zn", "3g", 0.7124, 0, 0.5]], "relaxed_in": "r²SCAN", "starting_structure": "a calculated one from the Alexandria database"}, "values": {"mean_charges_e": {"Ba": 1.28, "Pt": -1.23, "Zn": 0.19}, "charges_of_unlike_sites_e": {"Zn1": 0.13, "Zn2": 0.25}, "mean_basin_volumes_Å3": {"Ba": 24.5, "Pt": 27.1, "Zn": 16.7}}, "ground_state": {"method": "r²SCAN", "program": "our DFT code", "energy_above_hull_meV_per_atom": 89, "magnetic_order": "none"}, "run_times": {"this_property": ["Our DFT code, r²SCAN single point with Bader charges (11 atoms, 588 k-points): 44 s on 4 vCPUs (AMD EPYC)."]}}